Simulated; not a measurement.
{"formula": "PtGaTaO6", "space_group": "P4_2nm", "property": "lattice thermal conductivity", "of": {"temperature_K": 300}, "method": {"name": "the phonons' Boltzmann equation with three-phonon, four-phonon and isotope scattering, and wave-like tunnelling between branches, on forces from r²SCAN", "program": "The DFT code, phono3py 4.13 and FourPhonon 1.3, with our own scripts for the force constants", "known_error": "In our test of r²SCAN near 300 K on 44 crystals that are bonded in three dimensions, it lay typically 13% above single crystals' measured values and 50% above polycrystals', and one in ten was off by a factor of 2."}, "notes": ["The conductivity is a mean over directions, for the perfect lattice as it is at 0 K, whether or not that survives to this temperature.", "The force constants were fitted to the forces in 78 randomly displaced supercells, with Born charges found by perturbation theory with r²SCAN.", "The strongest bonds set the cubic forces' share, which says little of a loosely held atom.", "The carriers' medians are weighted by the heat that each mode carries, and that of the free path needn't be the product of the other two. These medians follow whichever modes still carry the heat, so more scattering can raise them.", "Branches are counted from the lowest at each wavevector.", "The phonons' mesh has 405 wavevectors, and a listed mode's share of the heat is that of all its equivalent wavevectors together. The modes nearest Γ also stand for the longer waves that the mesh misses, so their shares, and those of the lowest frequencies, depend on the mesh.", "Tunnelling between branches is in the conductivity, and is left out of the shares of the heat and of the medians.", "The crystal is taken as perfectly ordered, and any mixing of its elements on one kind of site, as in a solid solution, would usually lower the conductivity, and greatly if their masses differ widely.", "Wavevectors q are in the reciprocal axes of the conventional cell.", "The values leave out spin–orbit coupling.", "The remaining notes are on the crystal's structure and ground state.", "In our tests on compounds of Rh, Ir, Pd, Pt or Au with oxygen or a halogen, the gap in r²SCAN was typically 30 to 50% narrower than HSE06's, which may itself be too wide."], "structure": {"cell": {"a": 4.619, "c": 9.177}, "sites": [["Pt", "2a", 0, 0, 0], ["Ga", "2a", 0, 0, 0.3332], ["Ta", "2a", 0, 0, 0.6669], ["O", "4c", 0.1928, 0.1928, 0.169], ["O", "4c", 0.1939, 0.1939, 0.5015], ["O", "4c", 0.1982, 0.1982, 0.829]], "relaxed_in": "r²SCAN", "starting_structure": "a calculated one from the Alexandria database"}, "values": {"conductivity_W_per_m_K": 14, "conductivity_by_axis_W_per_m_K": {"a": 14, "b": 14, "c": 15}, "isotopically_pure_conductivity_W_per_m_K": 14, "conductivity_in_100_nm_grains_W_per_m_K": 7.7, "conductivity_by_axis_within_one_100_nm_grain_W_per_m_K": {"a": 8.0, "b": 8.0, "c": 7.0}, "frequency_below_which_heat_is_carried_in_100_nm_grains_cm-1": {"50%": 94, "90%": 232}, "percent_of_heat_by_the_lowest_three_branches_in_100_nm_grains": 52, "lattice_thermal_diffusivity_mm2_per_s": 5.1, "isochoric_heat_capacity_MJ_per_m3_K": 2.79, "heat_carriers": {"median_free_path_nm": 94, "median_speed_km_per_s": 3.1, "median_lifetime_ps": 25, "percent_of_heat_capacity_that_carries_half_the_heat": 0.79}, "frequency_below_which_heat_is_carried_cm-1": {"50%": 67, "90%": 173}, "percent_of_heat_by_frequency_cm-1": {"0 to 25": 7, "25 to 50": 23, "50 to 75": 28, "75 to 100": 15, "100 to 125": 10, "125 to 150": 5, "150 to 175": 3, "175 to 200": 3, "200 to 225": 1, "225 to 250": 1, "over 250": 5}, "percent_of_heat_by_branch": {"1": 33, "2": 18, "3": 18, "4": 4, "5": 9, "6": 2, "7 to 54": 15}, "modes_that_carry_the_most_heat": [{"branch": 3, "at": "q = (1/9, 0, 1/5)", "equivalent_wavevectors": 8, "frequency_cm-1": 69, "speed_km_per_s": 6.1, "lifetime_ps": 30, "percent_of_heat": 5.3}, {"branch": 1, "at": "q = (1/9, 0, 0)", "equivalent_wavevectors": 4, "frequency_cm-1": 27, "speed_km_per_s": 3.4, "lifetime_ps": 160, "percent_of_heat": 5.1}, {"branch": 3, "at": "q = (1/9, 0, 0)", "equivalent_wavevectors": 4, "frequency_cm-1": 45, "speed_km_per_s": 5.5, "lifetime_ps": 45, "percent_of_heat": 4.0}, {"branch": 3, "at": "q = (0, 0, 1/5)", "equivalent_wavevectors": 2, "frequency_cm-1": 51, "speed_km_per_s": 6.9, "lifetime_ps": 64, "percent_of_heat": 3.8}, {"branch": 1, "at": "q = (1/9, 1/9, 1/5)", "equivalent_wavevectors": 8, "frequency_cm-1": 34, "speed_km_per_s": 2.9, "lifetime_ps": 92, "percent_of_heat": 3.2}, {"branch": 1, "at": "q = (1/9, 0, 1/5)", "equivalent_wavevectors": 8, "frequency_cm-1": 34, "speed_km_per_s": 3.0, "lifetime_ps": 75, "percent_of_heat": 3.2}, {"branch": 1, "at": "q = (2/9, 1/9, 1/5)", "equivalent_wavevectors": 16, "frequency_cm-1": 54, "speed_km_per_s": 3.4, "lifetime_ps": 32, "percent_of_heat": 2.7}, {"branch": 1, "at": "q = (0, 0, 1/5)", "equivalent_wavevectors": 2, "frequency_cm-1": 25, "speed_km_per_s": 3.3, "lifetime_ps": 170, "percent_of_heat": 2.4}], "heat_capacity_weighted_anharmonic_linewidth_percent_of_frequency": 1.3, "cubic_forces_at_classical_thermal_displacements_percent_of_harmonic": 14, "four_phonon_percent_of_heat_carrying_phonons_scattering": 4, "tunnelling_percent_of_conductivity": 3}, "ground_state": {"method": "r²SCAN", "program": "dft", "energy_above_hull_meV_per_atom": 27, "magnetic_order": "none"}, "notes_on_the_results": {"notes": ["The conductivity would be 4% higher without four-phonon scattering, and 1% higher in the relaxation-time approximation.", "Our own correction for the longest sound waves, which phono3py's mesh samples poorly, gives 15% of the conductivity.", "The grains' walls are taken to scatter every phonon. The conductivity in grains includes 0.38 W/(m K) of tunnelling, which was calculated again with the walls' scattering added to the modes' widths. The values by axis within one grain include tunnelling.", "By the fitted force constants, the lowest optical mode at Γ is 82 cm⁻¹, moving the atoms mostly perpendicular to c, with 73% of its kinetic energy on Ta and 15% on Ga; and the lowest mode of the waves that double the cell, at Z, is 53 cm⁻¹, moving the atoms mostly perpendicular to c, with 46% of its kinetic energy on Ta, 26% on Pt, 14% on Ga and 14% on O. A mode can be low because its atoms are heavy, so these shares needn't show which atom is held most loosely.", "A separate calculation of its harmonic spectrum, by frozen waves, found no imaginary mode at its own wavevectors."]}, "run_times": {"this_property": ["Drawing of randomly displaced supercells: 2 s on 4 vCPUs (AMD EPYC).", "r²SCAN single point, 82 runs: from 7 s (54 atoms, 12 k-points) to 50 s (90 atoms, 3×3×3 k-mesh) on 16 vCPUs, summing to 22 min.", "r²SCAN DFPT permittivity and Born charges with their ground state (18 atoms, 64 k-points, further k-points of its own for the field's response): 19 s on 16 vCPUs (AMD EPYC).", "phono3py and FourPhonon, phonon Boltzmann transport with three-phonon scattering and randomly sampled four-phonon processes, after a fit of force constants to given forces (18 atoms, 405 three-phonon q-points): 2.8 min on 16 vCPUs (Intel Xeon).", "Together these used 6.7 vCPU-hours."]}}